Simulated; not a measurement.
{"formula": "Ta5Si3", "space_group": "I4/mcm", "property": "surface energy and work function", "of": {"face": "(1 0 1)", "termination": "Ta, with Si at 0.41 Å beneath it as cut"}, "method": {"name": "r²SCAN on a slab", "program": "dft", "known_error": "In our r²SCAN tests, work functions were 0.2 eV too low on average and up to 0.7 (37 faces of 16 crystals), and five elements' mean surface energies within 21% of measurement; compounds' are untested."}, "notes": ["The surface stress is rough: in our test on one face of a metal, it went from 0.8 to 1.9 N/m with the mesh and the thickness.", "The cut breaks 28.7 Ta–Si (2.64 to 2.93 Å), 26.9 Ta–Ta (2.55 to 3.27 Å) and 1.8 Si–Si (2.55 Å) bonds per nm², for the two new faces together.", "The slab is bare and stoichiometric. A learned potential (PET-OMat) chose its cut and starting positions, from which r²SCAN relaxed it. A reconstruction may have been missed, and no other thickness was tried.", "The values leave out spin–orbit coupling.", "The remaining notes are on the crystal's structure and ground state.", "A real form can lie above another if it is made at high pressure or temperature. DFT can also misrank two forms, as r²SCAN puts rutile above anatase, and hcp Co above bcc."], "caution": "The crystal's structure or ground state is in some doubt; see the notes after the results.", "structure": {"cell": {"a": 9.957, "c": 5.094}, "sites": [["Ta", "4b", 0, 0.5, 0.25], ["Ta", "16k", 0.0751, 0.2198, 0], ["Si", "4a", 0, 0, 0.25], ["Si", "8h", 0.1653, 0.6653, 0]], "relaxed_in": "r²SCAN", "starting_structure": "a measured one from the Crystallography Open Database", "slab": {"atoms": 48, "thickness_A": 13.6, "surface_cell": {"a": 7.49, "b": 7.49, "gamma": 83.4}}}, "values": {"surface_energy_J_per_m2": 2.34, "work_function_eV": 4.15, "tensile_surface_stress_averaged_over_directions_N_per_m": 1.1, "outer_atoms_move_out_from_slab_middle_A": {"Ta": -0.36}}, "ground_state": {"method": "r²SCAN", "program": "dft", "energy_above_hull_meV_per_atom": 53, "magnetic_order": "none"}, "notes_on_the_results": {"notes": ["The remaining notes are on the crystal's structure and ground state.", "The crystal lies 53 meV per atom above another structure of this formula, a measured one (COD 1528331) in space group I4/mcm too but with its atoms arranged differently.", "Spin–orbit coupling takes the ground state's density of states at the Fermi level from 0.42 to 0.33 per eV per atom."]}, "run_times": {"this_property": ["The learned potential PET-OMat, first guess at the structure, which DFT may not use (16 atoms): 14 s on 4 vCPUs (AMD EPYC).", "The learned potential PET-OMat, screening and relaxations of candidate slabs, 4 runs (at most 112 atoms): from 66 s (1 face) to 2.2 min (12 faces) on 16 vCPUs, summing to 6.0 min.", "r²SCAN relaxation in a fixed cell, 4 runs (cell with vacuum): from 33 s (32 atoms, 64 k-points, 6 steps) to 71 s (64 atoms, 20 k-points, 6 steps) on 16 vCPUs (AMD EPYC), summing to 3.3 min.", "r²SCAN single point, 7 runs: from 38 s (32 atoms, 121 k-points, cell with vacuum) to 93 s (32 atoms, 480 k-points) on 16 vCPUs (AMD EPYC), summing to 6.4 min.", "r²SCAN single point (16 atoms, 960 k-points): 70 s on 4 vCPUs (AMD EPYC).", "Together these used 4.3 vCPU-hours.", "These runs were for 4 cuts of its faces together."]}}